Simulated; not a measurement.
{"title": "Diffusion of Al through W, by vacancies", "series": ["Al in elemental metals, on the host's site", "Guests in W, on the host's site"], "method": "Plane-wave PAW DFT in our DFT code, in a neutral periodic cell of the ideal crystal, of fixed size, at 0 K, with no zero-point energy or spin–orbit coupling. The learned potential PET-OMat-S 1.0 proposed starting structures, and gives none of the values. r²SCAN relaxed them with quicker settings: a 2×2×2 k-mesh, a smearing of 0.2 eV, coarser grids, larger cores for a host's late metals, and plane waves that fade out around 390 eV. r²SCAN's energies are single points at those structures, on a 5×5×5 mesh (interpolated from a coarser one) with that cutoff at 390 eV and a search for lower electronic and magnetic states, and are extrapolated from a smearing of 0.1 eV to none. PBEsol, RPBE and optB86b-vdW gave single points on the coarse mesh, with spin only where r²SCAN has moments and with those structures stretched to each one's own lattice, and take r²SCAN's correction for the mesh.", "search": "The potential found 5 forms and tried 17 paths between them. r²SCAN then made 4 relaxations, screened the saddles that could matter by single points, and made 3 climbing-image elastic bands, from bent starts. No saddle's vibrations were calculated. The search allows one vacancy, within 5.0 Å of the guest, and at most one host atom on a wrong site, so it leaves out clusters of vacancies. This is diffusion through the perfect lattice, while in a real film grain boundaries are often much faster.", "definitions": "The migration barrier is the highest saddle of the lowest path found on which the guest can travel without end, over the defect's lowest form. The pair has to travel as a whole, so the vacancy must also get round the guest, or leave it and come back. A binding energy is positive where the two attract. The activation energies are the highest saddle over the lone guest on its site, with and without the cost of making the vacancy, and hold at low temperature while few guests are paired. But where a vacancy costs less than the binding energy, most guests on these sites are paired in equilibrium, so the one with equilibrium vacancies counts from the pair, and equals the migration barrier. Clusters aren't allowed for. A guest that prefers another sort of site has to pay that difference too. A removed host atom joins the host. A relaxation volume is by how much the defect would swell a free crystal, and directions are on the conventional cell's three axes.", "known_errors": "Against measurements, the main method's activation energies were 7% off on average (0.23 eV, and at worst 32% too low, for Pt in Pt) for self-diffusion in 9 metals, and 6% off on average (0.22 eV, and at worst 17% too high, for Al in Zr) for 14 solutes in Ni, W, Ti and Zr. Differences between guests in one host were off by 0.28 eV, which is 74% of their mean size, and 10 of the 11 over 0.3 eV had the right sign. That misses our mark for the differences. The barrier wasn't checked apart from the other terms. In tests, a final mesh 1.6 times as dense moved 9 barriers by 0.01 eV on average (0.4% of their size, and 0.03 eV at most), and 21 vacancies' formation energies by 0.03 eV on average (1.4% of their size, and 0.13 eV at most). Cells of twice the size moved 14 barriers by 0.09 eV on average (3.0% of their size, and 0.39 eV at most), and 12 vacancies' formation energies by 0.07 eV on average (2.3% of their size, and 0.29 eV at most). VASP in our DFT code's place moved 7 barriers by 0.01 eV on average (0.3% of their size, and 0.02 eV at most), and 4 vacancies' formation energies by 0.01 eV on average (0.3% of their size, and 0.02 eV at most). The search can miss a lower path or form. Of 53 routes that a test searched again, twice as hard and with other potentials, 4 ended with a saddle or a resting form over 0.1 eV lower, and 2 with one that much higher, by up to 23% of the barrier. Binding energies are less sure in proportion. The denser mesh moved 7 of them by 0.03 eV on average (9% of their size, and 0.06 eV at most), and the larger cells moved 10 by 0.04 eV (10%, and 0.14 eV at most).", "host": {"name": "W", "structure": "body-centred cubic", "space_group": "Im-3m (229)", "r²SCAN lattice constants, Å": [3.169, 3.169, 3.169], "r²SCAN bulk modulus, GPa": 319, "supercell": "108 sites, at least 13.44 Å from their images"}, "values": {"migration barrier, eV": {"r²SCAN": 2.12, "PBEsol": 1.96, "RPBE": 1.88, "optB86b-vdW": 1.93}, "vacancy's formation energy, eV": {"r²SCAN": 3.61, "PBEsol": 3.41, "RPBE": 3.24, "optB86b-vdW": 3.27}, "activation energy with equilibrium vacancies, eV": {"r²SCAN": 5.49, "PBEsol": 5.19, "RPBE": 4.91, "optB86b-vdW": 5.02}, "binding energy of the lowest pair, eV": {"r²SCAN": 0.24, "PBEsol": 0.18, "RPBE": 0.22, "optB86b-vdW": 0.18}, "activation energy at a fixed concentration of vacancies, eV": {"r²SCAN": 1.88, "PBEsol": 1.78, "RPBE": 1.67, "optB86b-vdW": 1.75}, "r²SCAN binding energy of a pair 4.48 Å apart, partly with the quicker settings, eV": 0.0, "the path's highest hop that moves the guest": {"in which": "the guest moves 2.41 Å", "its top over the lowest pair, eV": {"r²SCAN": 0.69, "PBEsol": 0.59, "RPBE": 0.54, "optB86b-vdW": 0.54}}, "directions": "That barrier is for travel in all three dimensions.", "agreement": "r²SCAN, PBEsol, RPBE and optB86b-vdW put the migration barrier from 1.88 to 2.12 eV, a spread of 11% of r²SCAN's value."}, "rates": {"about": "Each is log₁₀ of a rate in s⁻¹, as ν exp(−E/kT) with that functional's energy. ν is 2.7 THz, the frequency in a sine-shaped well of the limiting hop's r²SCAN height, length and mass. That leaves out the entropy and the number of equivalent hops, which can add two or more decades, and an error of 0.1 eV is 0.75 decades at 400 °C.", "one pair's passages over the highest saddle": {"100 °C": {"r²SCAN": -16.2, "PBEsol": -14.1, "RPBE": -13.0, "optB86b-vdW": -13.6}, "400 °C": {"r²SCAN": -3.4, "PBEsol": -2.2, "RPBE": -1.7, "optB86b-vdW": -2.0}, "800 °C": {"r²SCAN": 2.5, "PBEsol": 3.2, "RPBE": 3.6, "optB86b-vdW": 3.4}}, "one guest atom's, with equilibrium vacancies": {"100 °C": {"r²SCAN": -61.7, "PBEsol": -57.7, "RPBE": -53.8, "optB86b-vdW": -55.4}, "400 °C": {"r²SCAN": -28.6, "PBEsol": -26.4, "RPBE": -24.3, "optB86b-vdW": -25.2}, "800 °C": {"r²SCAN": -13.3, "PBEsol": -11.9, "RPBE": -10.6, "optB86b-vdW": -11.2}}}, "the lowest form, in r²SCAN": {"form": "The guest is on a site of W, 0.17 Å from its centre. Empty site: W (2.6 Å from the guest).", "guest's nearest atoms' distances, Å": {"W": [2.73, 2.73, 2.73, 2.8, 2.8, 2.81, 2.91, 3.02, 3.03, 3.03, 3.24, 3.24, 3.24]}, "guest's Bader charge, e": 1.46, "guest's Bader volume, Å³": 8.3, "guest's moment, μB": 0.0, "relaxation volume, Å³": -6.2, "atoms around the guest (x y z from it, Å)": "W -1.51 1.69 -1.51; W -1.51 -1.51 1.69; W 1.70 -1.51 -1.51; W 1.68 -1.49 1.68; W 1.68 1.68 -1.49; W -1.49 1.68 1.68; W 1.68 1.68 1.68; W -3.02 0.08 0.08; W 0.09 0.08 -3.02; W 0.09 -3.02 0.08; W 0.10 3.23 0.10; W 0.10 0.10 3.23; W 3.24 0.10 0.10"}, "the highest saddle, in r²SCAN": {"on a hop in which": "an atom of W moves 2.69 Å", "that atom's nearest atoms' distances, Å": {"W": [2.65, 2.65, 2.68, 2.7, 2.7, 3.28, 3.3, 3.3], "Al": [2.69]}, "guest's nearest atoms' distances, Å": {"W": [2.69, 2.74, 2.74, 2.74, 2.75, 2.77, 2.81, 2.81, 3.08, 3.08, 3.09, 3.15, 3.15]}, "guest's Bader charge, e": 1.64, "guest's Bader volume, Å³": 6.9, "guest's moment, μB": 0.0, "relaxation volume, Å³": -6.0, "atoms around the guest (x y z from it, Å)": "W 0.66 -2.52 0.66; W -1.60 1.55 1.59; W 1.59 1.55 -1.60; W 1.60 1.55 1.60; W -1.60 1.56 -1.60; W -1.57 -1.65 -1.57; W 1.60 -1.62 -1.65; W -1.64 -1.61 1.61; W 3.07 -0.09 0.02; W 0.02 -0.09 3.08; W -0.01 3.09 -0.01; W -3.15 -0.04 -0.02; W -0.02 -0.04 -3.15"}, "path": {"about": "Energies here are r²SCAN's with the quicker settings, over form A, which is the lowest with the final ones. These hops can be repeated without end, and each round advances the guest by 1.58 Å along [0 0 1] on average.", "forms": {"A": {"energy, eV": 0.0, "form": "The guest is on a site of W, 0.17 Å from its centre. Empty site: W (2.6 Å from the guest)."}, "B": {"energy, eV": 0.5, "form": "The guest is on a site of W, 0.0 Å from its centre. Empty site: W (3.2 Å from the guest)."}}, "hops": [{"from": "A", "to": "B", "in which": "an atom of W moves 2.69 Å", "top, eV": 2.06}, {"from": "B", "to": "A", "in which": "an atom of W moves 2.69 Å", "top, eV": 2.06}, {"from": "A", "to": "A", "in which": "the guest moves 2.41 Å", "top, eV": 0.67}]}, "run_times": ["r²SCAN relaxation of the perfect supercell, in our DFT code (108 atoms): 88 s on 16 vCPUs (AMD EPYC).", "r²SCAN single points at the full cutoff, on the fine mesh with a search for lower electronic states, and on the coarse mesh, in our DFT code, 7 runs (107 to 108 atoms): 677 to 1,514 s each on 16 vCPUs (AMD EPYC).", "single points in PBEsol, RPBE, optB86b-vdW, in our DFT code, 4 runs (107 to 108 atoms): 167 to 971 s each on 8 vCPUs (AMD EPYC).", "relaxations of a reference crystal or molecule in each functional, in our DFT code, 4 runs (1 to 4 atoms): 4 to 11 s each on 8 vCPUs (AMD EPYC).", "a search for forms and paths with the learned potential PET-OMat-S 1.0, which only proposes structures (107 atoms): 249 s on 8 vCPUs (AMD EPYC).", "a stretch of the search for the lowest path, which is many r²SCAN relaxations and elastic bands, in our DFT code (107 atoms): 2,209 s on 16 vCPUs (AMD EPYC).", "a search for single sites' forms with the learned potential PET-OMat-S 1.0, which only proposes structures, 2 runs (107 to 108 atoms): 57 to 94 s each on 4 vCPUs (AMD EPYC).", "r²SCAN relaxations of one site, in our DFT code, 2 runs (107 to 108 atoms): 115 to 191 s each on 8 vCPUs (AMD EPYC)."]}